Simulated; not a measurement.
{"formula": "Cs2NaAsF6", "space_group": "Fm-3m", "property": "spin–orbit splittings at the band edges", "method": {"name": "r²SCAN with spin–orbit coupling", "program": "dft", "known_error": "In our tests on 11 semiconductors with no atom heavier than tellurium, r²SCAN's split-off energies were typically 5% under the measured ones (in Carrier and Wei, arXiv:cond-mat/0403409), while its gaps are usually too narrow, and its spin splittings have had only one test against measurement (Sakano et al., arXiv:1205.3005)."}, "notes": ["The bands, and so the gap, were made self-consistent with spin–orbit coupling, with no atom moved.", "The crystal has an inversion, which with time reversal keeps every level twofold, so no band's spins are split.", "The remaining notes are on the crystal's structure and ground state.", "The gap of a halide in r²SCAN is typically 25 to 35% too narrow, by our tests."], "structure": {"cell": {"a": 8.87}, "sites": [["Cs", "8c", 0.25, 0.25, 0.25], ["Na", "4a", 0, 0, 0], ["As", "4b", 0.5, 0.5, 0.5], ["F", "24e", 0.2662, 0, 0]], "relaxed_in": "r²SCAN", "starting_structure": "a calculated one from the Materials Project"}, "values": {"r²SCAN_gap_without_the_coupling_eV": 5.04, "r²SCAN_gap_with_the_coupling_eV": 4.92, "valence_top_at": "W", "conduction_bottom_at": "Γ", "valence_spin_splitting_meV": 0, "valence_spin_splitting_coefficient_α_eV_Å": 0, "conduction_spin_splitting_meV": 0, "conduction_spin_splitting_coefficient_α_eV_Å": 0}, "ground_state": {"method": "r²SCAN", "program": "dft", "energy_above_hull_meV_per_atom": 52, "magnetic_order": "none"}, "notes_on_the_results": {"notes": ["Without the coupling, neither edge is a threefold level that lies clear of the other bands, so no split-off energy is given."]}, "run_times": {"this_property": ["r²SCAN+SOC single point with band energies (10 atoms, 4×4×4 k-mesh, with a search for the band edges over many further k-points): 4 s on 16 vCPUs (AMD EPYC)."]}}